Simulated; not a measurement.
{"subject": "a clean grain boundary", "material": "Ga2O3 (β phase)", "boundary": "(100) twin boundary", "method": "Plane-wave PAW DFT in our DFT code, at 0 K, without vibrations or spin–orbit coupling. The cell is a periodic bicrystal of 60 atoms, with two equivalent boundaries about 18 Å apart. r²SCAN relaxed its atoms (to 0.01 eV/Å, from a shaken start in place of the program's test for saddles) and its third vector, with the other two held at r²SCAN's bulk lattice. The boundary's energy is the bicrystal's excess over the perfect crystal, on the same k-points in the plane. The work of separation is the energy to part one boundary into two faces in the same repeat, so it has no plastic work and no larger reconstruction. The faces are as the cut leaves them, and may keep part of the boundary. r²SCAN relaxed the faces on a coarser mesh, and their energy is on the bicrystal's. The values in HSE06 and PBEsol are single points on r²SCAN's structures, scaled evenly to each method's own bulk volume. The bicrystal's mesh has 24 k-points (16 in HSE06), a Gaussian smearing of 0.01 eV is extrapolated to none, and the smooth cutoff's middle is 540 eV in r²SCAN, 510 eV in HSE06 and 510 eV in PBEsol. The search for lower electronic states was on for these energies.", "search": "Potentials only proposed the structures. 690 trials, many with annealing, varied the grains' slide and the boundary's number of atoms, in repeats of up to 2 coincidence cells, at the crystal's own composition. Most ran on the learned potential NEP89, and the learned potential PET-MAD ranked the best. The first two searches, which were independent, ended on the same energy. No other form came close on the potential, and r²SCAN relaxed this one. The cut is the weakest that the potential found among 6 flat and wavy ones.", "lab_check": "Too few measurements could be compared to pass or fail our energies of oxides' boundaries. The mean error of r²SCAN was 0.83 J/m² for 2 loosely measured polycrystals, MgO and Al₂O₃ (45% of their size). Two or three ordered boundaries stood for each.", "our_tests": "These are of samples from all our crystals. Of 62 boundaries searched again, about three times as long and from other seeds, 4 fell by 3 to 5% in energy and no other by over 1%. In 30, grains 1.7 times as thick changed the energy by 1.3% on average (at most 6.5%), and the excess volume by 0.03 Å (10% of its mean). Relaxing 13 again, with no symmetry and the program's own tolerances and test for saddles, left 12 within 0.5%, while one grain of the other transformed. On six, VASP's r²SCAN was within 3% of our DFT code's in the work of separation, and in the energy within 4%, or 0.003 J/m² for a twin of 0.02.", "doubts": ["Its work of separation is an upper bound, as a larger repeat or a further search may find a weaker cut.", "Some of these results are doubtful; see the notes after them."], "geometry": {"relation": "The upper grain is the lower one turned by 180° about the boundary's normal.", "disorientation_deg": 180, "lower_grain's_directions": {"x": "[010]", "y": "[001]"}, "r²SCAN_lattice_constants_A": [12.257, 3.04, 5.809], "r²SCAN_beta_deg": 103.8, "space_group": "C2/m", "in_series": ["twins by 180° about the boundary's normal"]}, "boundary_energy_J_m2": {"r²SCAN": 0.011, "HSE06": 0.014, "PBEsol": 0.009}, "work_of_separation_J_m2": {"r²SCAN": 1.34, "HSE06": 1.08, "PBEsol": 1.19}, "agreement": "The methods agree on the sign of the boundary's energy, and span 45% of r²SCAN's value. The methods agree on the sign of the work of separation, and span 19% of r²SCAN's value.", "in_the_RPA": {"method": "The RPA on r²SCAN's orbitals, structure and lattice, with a screening cutoff of 400 eV, beside r²SCAN on the same coarse mesh. Its convergence wasn't tested.", "mesh": [4, 2, 1], "boundary_energy_J_m2": {"RPA": 0.011, "r²SCAN": 0.011}}, "r²SCAN_form": {"about": "A bond joins unlike atoms within 2.6 Å, so any between like atoms go uncounted. An atom is disturbed if its nearest shells, of twelve or more atoms, lie, as a root mean square, over a tenth of the shortest bond from their places in either grain. A hole's radius is the distance from its middle to the nearest nucleus. Counts are for one boundary.", "excess_volume_A3_per_A2": -0.02, "repeat_in_coincidence_cells": 1, "repeat's_area_A2": 17.7, "the_boundary's_plane_is": "a glide plane", "disturbed_atoms_per_nm2": 0.0, "net_bonds_missing_per_nm2": 0.0, "bonds_cut_in_separation_per_nm2": 11.3, "shortest_distances_A": {"bicrystal": {"Ga–Ga": 3.04, "Ga–O": 1.83, "O–O": 2.61}, "bulk": {"Ga–Ga": 3.04, "Ga–O": 1.83, "O–O": 2.62}}, "roomiest_hole's_radius_A": {"bicrystal": 1.92, "bulk": 1.92}}, "r²SCAN_sites": {"about": "The 2 most disturbed of the boundary's unlike sites, and then the bulk's. The bulk's charges and moments are each element's mean.", "columns": ["element", "height_over_the_boundary_A", "in_each_repeat", "bonds", "shortest_bond_A", "mean_bond_A", "voronoi_volume_A3", "bader_charge_e"], "rows": [["O", 0.05, 2, 3, 1.84, 1.87, 11.5, -1.33], ["O", 1.98, 2, 3, 1.83, 1.91, 12.1, -1.33], ["Ga", "bulk", null, 4, 1.83, 1.84, 9.9, 1.99], ["Ga", "bulk", null, 6, 1.94, 2.0, 8.1, 1.99], ["O", "bulk", null, 3, 1.83, 1.91, 12.2, -1.33], ["O", "bulk", null, 4, 1.87, 2.01, 10.8, -1.33], ["O", "bulk", null, 3, 1.84, 1.87, 11.5, -1.33]]}, "band_edges_eV": {"about": "The bicrystal's levels are of its sampled k-points alone, which can miss their extremes by tenths of an eV, and a level within about 0.05 eV of an edge can't be told from it. The grains' edges are the perfect crystal's, aligned by the potentials at the atoms in their middles, and where the grains differ, the edge nearer to midgap is taken, and their offset alone narrows the cell's gap. A level beyond its edge, or a gap wider than the crystal's, comes from that sampling or the thin grains, and means only that no level was found in the gap there.", "r²SCAN": {"gap": 3.06, "the_perfect_crystal's_gap": 3.03, "highest_filled_level_over_the_valence_edge": -0.02, "lowest_empty_level_over_the_conduction_edge": 0.01}, "HSE06": {"gap": 4.19, "the_perfect_crystal's_gap": 4.19, "highest_filled_level_over_the_valence_edge": 0.01, "lowest_empty_level_over_the_conduction_edge": 0.01}, "PBEsol": {"gap": 2.26, "the_perfect_crystal's_gap": 2.23, "highest_filled_level_over_the_valence_edge": 0.0, "lowest_empty_level_over_the_conduction_edge": 0.02}}, "r²SCAN_structure": {"about": "The relaxed bicrystal, in Cartesian Å. One boundary lies at z = 17.84, and the other at about 0.", "cell": [[3.04, 0.0, 0.0], [0.0, 5.809, 0.0], [0.0, 0.0, 35.678]], "atoms": ["O 0.76 3.64 0.05", "Ga 2.28 3.65 1.08", "Ga 0.76 0.64 1.89", "O 2.28 5.25 1.98", "O 2.28 2.05 2.05", "O 0.76 0.87 3.89", "O 0.76 3.48 3.99", "Ga 2.28 2.27 4.06", "Ga 0.76 5.09 4.87", "O 2.28 5.13 5.90", "O 2.28 2.14 5.99", "Ga 0.76 2.18 7.02", "Ga 2.28 5.00 7.83", "O 0.76 3.79 7.90", "O 0.76 0.59 8.01", "O 2.28 5.22 9.83", "O 2.28 2.02 9.94", "Ga 0.76 0.81 10.01", "Ga 2.28 3.63 10.82", "O 0.76 3.67 11.85", "O 0.76 0.68 11.94", "Ga 2.28 0.72 12.97", "Ga 0.76 3.54 13.78", "O 2.28 2.33 13.85", "O 2.28 4.94 13.95", "O 0.76 3.76 15.79", "O 0.76 0.56 15.86", "Ga 2.28 5.17 15.95", "Ga 0.76 2.16 16.76", "O 2.28 2.17 17.79", "O 2.28 5.07 17.89", "Ga 0.76 5.07 18.92", "Ga 2.28 2.26 19.73", "O 0.76 3.47 19.82", "O 0.76 0.85 19.89", "O 2.28 2.03 21.72", "O 2.28 5.23 21.83", "Ga 0.76 0.63 21.90", "Ga 2.28 3.62 22.70", "O 0.76 3.58 23.74", "O 0.76 0.77 23.83", "Ga 2.28 0.73 24.86", "Ga 0.76 3.72 25.67", "O 2.28 4.92 25.74", "O 2.28 2.31 25.85", "O 0.76 3.50 27.67", "O 0.76 0.89 27.78", "Ga 2.28 2.09 27.85", "Ga 0.76 5.08 28.66", "O 2.28 5.04 29.69", "O 2.28 2.23 29.78", "Ga 0.76 2.19 30.81", "Ga 2.28 5.18 31.62", "O 0.76 0.58 31.69", "O 0.76 3.78 31.79", "O 2.28 4.96 33.63", "O 2.28 2.34 33.70", "Ga 0.76 3.55 33.79", "Ga 2.28 0.74 34.60", "O 0.76 0.74 35.63"]}, "notes_on_the_results": {"doubts": ["On average its cut runs about 3 Å to one side of the boundary's plane, so one face may keep most or all of the boundary."]}, "run_times": ["search for the boundary's low forms, on the learned potential NEP89 (in LAMMPS) and the learned potential PET-MAD, 2 runs: 340 to 362 s each on 16 vCPUs (AMD EPYC, Intel Xeon).", "r²SCAN relaxation of the bulk, in our DFT code (10 atoms): 30 s on 16 vCPUs (AMD EPYC).", "r²SCAN relaxation of one form of the boundary, with single points of it and of the perfect crystal, in our DFT code (60 atoms): 39 s on 16 vCPUs (AMD EPYC).", "r²SCAN single points of the bicrystal and the perfect crystal, in our DFT code (60 atoms): 73 s on 16 vCPUs (AMD EPYC).", "search for the weakest cut, on the learned potential PET-MAD (60 atoms): 72 s on 16 vCPUs (AMD EPYC).", "r²SCAN relaxation and single point of the cleaved cell, in our DFT code (60 atoms): 81 s on 16 vCPUs (AMD EPYC).", "HSE06 relaxation of the bulk, in our DFT code (10 atoms): 154 s on 16 vCPUs (AMD EPYC).", "HSE06 single points of the bicrystal and the perfect crystal, in our DFT code (60 atoms): 42 s on one H200.", "HSE06 single point of the cleaved cell, in our DFT code (60 atoms): 33 s on one H200.", "PBEsol relaxation of the bulk, in our DFT code (10 atoms): 39 s on 16 vCPUs (AMD EPYC).", "PBEsol single points of the bicrystal and the perfect crystal, in our DFT code (60 atoms): 37 s on 16 vCPUs (AMD EPYC).", "PBEsol single point of the cleaved cell, in our DFT code (60 atoms): 38 s on 16 vCPUs (AMD EPYC).", "r²SCAN and RPA single points of the bicrystal and the perfect crystal, in our DFT code (60 atoms): 52 s on one H200."]}